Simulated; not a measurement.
{"material": "ErBi on c-BN(110)", "family": "contacts to nitride semiconductors", "design": {"semiconductor": "c-BN", "face": "(110)", "contact": "ErBi"}, "name": "ErBi on c-BN(110)", "semiconductor": "c-BN", "semiconductor_face": "(110)", "contact": "ErBi", "contact_structure": "relaxed from COD 1539423", "contact_space_group": "Fm-3m", "spin": "none, so any magnetic order is left out", "terminating_element": null, "segregated_element": null, "method": "Periodic cells of alternating semiconductor and contact, each with two interfaces and its own orientation of the contact, which takes the strain. The learned potential PET-MAD chose each cell's endings and arrangement. Our DFT code then relaxed all but the semiconductor's middle in r²SCAN (PAW, 480 eV). A barrier joins r²SCAN's Fermi level to the bulk's HSE06 band edges through the electrostatic potential in that middle, with spin–orbit coupling in the valence edge. It and the interface energy are means of the cell's two interfaces. The interface energy is against the bulk semiconductor and the strained contact, whose strain energy is the learned potential's, at the chemical potentials given, which are in the middle of any range that is left free, and against the pure element for any added atoms. That with no reservoir has each cell at the potentials that favour it least, of those that the two crystals allow. A relaxation has settled once its forces are under 0.12 eV/Å and the next step promises under 0.03 eV, or once they are under 0.35 eV/Å and two steps have gained under 0.03 eV.", "check_against_measurements": {"summary": "This method failed its comparison with measurements on such contacts. Against published electron barriers of 13 contacts on GaN and AlN, it was 1.16 eV off (root mean square), though studies of n-type and p-type layers differ by more than that among themselves. Within one study, the difference between two contacts was 1.00 eV off, which is worse than the 0.42 eV of predicting none. AlGaN₂, BN, most compounds and interface energies are unchecked. That comparison came before the search was made to favour stoichiometric faces, and a rerun of most of its cases was still worse than predicting none. The calculated gaps of GaN and AlN are 3.15 and 5.61 eV, against a measured 3.43 (Liu et al., MRS Proceedings) and 6.02 (Physical Review B 82, 075208, 2010). So these values are this method's, and aren't known to be a real contact's.", "properties": {}}, "known_limit": "Where our DFT code holds a lanthanide's 4f shell in the core, it uses pslibrary's PAW files with an added f projector. That projector was set by agreement with VASP, so a repeat in VASP isn't wholly independent.", "notes": ["with one cell, the barrier is that of the arrangement found, and another search could give a different one", "the 4f electrons of Er are held in the core, as for a trivalent atom", "every interface is clean and at 0 K; the search lets the outer 3 to 4 Å of each crystal mix, which for a reactive metal can take up most or all of the contact, as that may be only 11 Å thick", "the search is short and can miss the lowest arrangement, and the barriers have no image lowering or band bending", "the k-mesh is shifted to leave out the zone's centre, so states at a band's very edge aren't sampled; a negative barrier means that the Fermi level lies in the band, and its size is rough", "VASP supplied the band edges' small steps from the k-mesh to the true extrema, and the spin–orbit shift", "the learned potential was given Y in place of Er", "in choosing the cells, any more or less N than a stoichiometric face has was priced at whichever end of the semiconductor's range of chemical potentials favours it least"], "electron_barrier_eV": 2.35, "hole_barrier_eV": 3.44, "hse06_band_gap_eV": 5.78, "interface_energy_J_per_m2": 2.81, "interface_energy_with_no_reservoir_J_per_m2": 3.5, "values_are": "means over the cells", "cells_without_a_result": 0, "barrier_standard_error_eV": 0.27, "barrier_standard_error_is": "from the 0.27 eV by which such a contact's cells usually scatter", "chemical_potentials_against_the_elements_eV": {"B": -1.32, "N": -1.32, "Er": -1.06, "Bi": -1.06}, "cells": [{"contact_face": "(110)", "contact_strains_percent": [0.1, 0.1], "area_angstrom2": 27.7, "formula": "B47Bi5Er6N48", "electron_barrier_eV": 2.35, "hole_barrier_eV": 3.44, "interface_energy_J_per_m2": 2.81, "rough_electron_barriers_at_the_semiconductors_upper_and_lower_faces_from_the_field_in_its_middle_eV": [2.14, 2.55], "k_mesh": [6, 4, 1], "largest_force_eV_per_angstrom": 0.255, "relaxation_settled": true, "thickest_mixed_layer_angstrom": 0.0, "contact_atoms": 11, "contact_atoms_over_3.6_angstrom_from_the_semiconductors": 6, "structure_from_the_learned_potential": {"lattice_angstrom": [[2.555, 3.613, 0.0], [-5.11, 3.613, 0.0], [0.112, -0.457, 33.592]], "species": ["Bi", "Er", "Er", "N", "N", "N", "B", "B", "B", "N", "B", "N", "N", "B", "N", "B", "N", "N", "B", "B", "B", "N", "N", "B", "N", "B", "B", "N", "N", "B", "N", "B", "N", "N", "N", "B", "B", "B", "N", "N", "N", "B", "B", "B", "N", "N", "N", "B", "B", "B", "N", "N", "N", "B", "B", "B", "N", "N", "N", "B", "B", "B", "N", "N", "N", "B", "B", "B", "B", "N", "N", "B", "N", "B", "N", "B", "B", "B", "N", "N", "B", "B", "N", "N", "N", "B", "N", "B", "B", "B", "N", "N", "B", "B", "N", "B", "N", "N", "Er", "Bi", "Bi", "Er", "Er", "Bi", "Er", "Bi"], "cartesian_positions_angstrom": [[-2.7, 3.317, -12.872], [-0.01, 1.658, -12.544], [-1.288, 4.91, -10.482], [-0.018, 2.07, -10.271], [-2.75, 6.296, -9.67], [-2.31, 2.812, -9.622], [1.221, 1.862, -9.528], [-1.225, 1.922, -9.494], [-2.566, 7.123, -8.403], [-3.866, 4.454, -8.362], [-2.521, 3.574, -8.331], [-1.268, 0.886, -8.323], [-1.25, 4.453, -8.211], [0.003, 3.813, -8.018], [-2.562, 6.28, -7.044], [-3.817, 5.37, -7.045], [0.027, 2.689, -7.039], [-2.558, 2.695, -7.006], [-1.276, 5.413, -7.009], [-1.274, 1.823, -7.003], [-5.111, 3.589, -5.765], [-3.837, 4.49, -5.762], [-1.272, 0.898, -5.753], [-2.552, 3.605, -5.735], [-1.273, 4.509, -5.72], [0.006, 3.618, -5.699], [1.282, 1.796, -4.478], [-2.558, 6.32, -4.478], [-0.0, 2.7, -4.465], [-1.282, 1.803, -4.463], [-2.555, 2.708, -4.464], [-1.278, 5.42, -4.455], [-1.278, 4.517, -3.194], [-3.832, 4.517, -3.194], [-1.278, 0.903, -3.194], [-2.555, 3.613, -3.194], [-5.11, 3.613, -3.194], [0.0, 3.613, -3.194], [-2.555, 2.71, -1.916], [-2.555, 6.323, -1.916], [0.0, 2.71, -1.916], [-1.278, 5.42, -1.916], [1.278, 1.807, -1.916], [-1.278, 1.807, -1.916], [-1.278, 4.517, -0.639], [-3.832, 4.517, -0.639], [-1.278, 0.903, -0.639], [-2.555, 3.613, -0.639], [0.0, 0.0, -0.639], [0.0, 3.613, -0.639], [-2.555, 2.71, 0.639], [-2.555, 6.323, 0.639], [0.0, 2.71, 0.639], [-1.278, 5.42, 0.639], [-3.832, 5.42, 0.639], [-1.278, 1.807, 0.639], [-1.278, 4.517, 1.916], [-3.832, 4.517, 1.916], [-1.278, 0.903, 1.916], [-2.555, 3.613, 1.916], [-5.11, 3.613, 1.916], [0.0, 3.613, 1.916], [-2.555, 2.71, 3.194], [-2.555, 6.323, 3.194], [0.0, 2.71, 3.194], [-1.278, 5.42, 3.194], [1.278, 1.807, 3.194], [-1.278, 1.807, 3.194], [0.001, -0.0, 4.454], [-1.275, 4.515, 4.47], [-3.83, 4.51, 4.468], [0.003, 3.611, 4.458], [-1.277, 0.901, 4.472], [-2.551, 3.611, 4.46], [-2.557, 6.316, 5.734], [1.278, 1.8, 5.732], [-1.275, 5.416, 5.737], [-1.281, 1.809, 5.734], [-0.0, 2.702, 5.746], [-2.556, 2.703, 5.745], [-0.006, -0.006, 6.975], [-0.007, 3.616, 6.989], [-1.277, 4.506, 7.007], [-3.838, 4.503, 7.02], [-1.284, 0.902, 7.023], [-2.552, 3.6, 7.018], [-2.56, 6.266, 8.301], [-1.286, 1.822, 8.302], [1.263, 1.788, 8.309], [-1.267, 5.393, 8.318], [-0.007, 2.68, 8.322], [-2.559, 2.684, 8.349], [-0.004, 0.132, 9.277], [-0.011, 3.79, 9.338], [-1.264, 4.458, 9.53], [-2.55, 3.71, 9.552], [-3.882, 4.469, 9.584], [1.305, 4.408, 9.6], [0.086, 1.148, 11.848], [-2.569, 2.799, 11.991], [1.294, 2.96, 14.109], [-1.317, 4.702, 14.147], [0.027, 1.138, 16.41], [-2.571, 2.886, 16.357], [-1.306, 4.692, 18.574], [1.307, 2.969, 18.749]]}, "structure_relaxed_in_r2scan": {"lattice_angstrom": [[2.555, 3.613, 0.0], [-5.11, 3.613, 0.0], [0.124, -0.373, 33.286]], "species": ["Bi", "Er", "Er", "N", "N", "N", "B", "B", "B", "N", "B", "N", "N", "B", "N", "B", "N", "N", "B", "B", "B", "N", "N", "B", "N", "B", "B", "N", "N", "B", "N", "B", "N", "N", "N", "B", "B", "B", "N", "N", "N", "B", "B", "B", "N", "N", "N", "B", "B", "B", "N", "N", "N", "B", "B", "B", "N", "N", "N", "B", "B", "B", "N", "N", "N", "B", "B", "B", "B", "N", "N", "B", "N", "B", "N", "B", "B", "B", "N", "N", "B", "B", "N", "N", "N", "B", "N", "B", "B", "B", "N", "N", "B", "B", "N", "B", "N", "N", "Er", "Bi", "Bi", "Er", "Er", "Bi", "Er", "Bi"], "cartesian_positions_angstrom": [[-2.691, 3.333, -12.771], [-0.052, 1.593, -12.502], [-1.314, 5.006, -10.487], [-0.023, 2.114, -10.262], [-2.78, 6.344, -9.674], [-2.313, 2.849, -9.618], [1.202, 1.882, -9.526], [-1.234, 1.951, -9.507], [-2.569, 7.172, -8.415], [-3.864, 4.49, -8.351], [-2.528, 3.598, -8.338], [-1.284, 0.923, -8.312], [-1.254, 4.486, -8.227], [-0.01, 3.824, -8.041], [-2.561, 6.314, -7.057], [-3.814, 5.396, -7.049], [0.02, 2.706, -7.04], [-2.557, 2.718, -7.013], [-1.276, 5.444, -7.035], [-1.285, 1.842, -7.005], [-5.111, 3.606, -5.771], [-3.834, 4.511, -5.755], [-1.276, 0.912, -5.748], [-2.554, 3.614, -5.751], [-1.281, 4.526, -5.731], [-0.005, 3.638, -5.719], [1.277, 1.808, -4.476], [-2.558, 6.325, -4.477], [-0.002, 2.714, -4.475], [-1.28, 1.81, -4.467], [-2.556, 2.714, -4.466], [-1.28, 5.423, -4.467], [-1.278, 4.517, -3.194], [-3.832, 4.517, -3.194], [-1.278, 0.903, -3.194], [-2.555, 3.613, -3.194], [-5.11, 3.613, -3.194], [0.0, 3.613, -3.194], [-2.555, 2.71, -1.916], [-2.555, 6.323, -1.916], [0.0, 2.71, -1.916], [-1.278, 5.42, -1.916], [1.278, 1.807, -1.916], [-1.278, 1.807, -1.916], [-1.278, 4.517, -0.639], [-3.832, 4.517, -0.639], [-1.278, 0.903, -0.639], [-2.555, 3.613, -0.639], [0.0, 0.0, -0.639], [0.0, 3.613, -0.639], [-2.555, 2.71, 0.639], [-2.555, 6.323, 0.639], [0.0, 2.71, 0.639], [-1.278, 5.42, 0.639], [-3.832, 5.42, 0.639], [-1.278, 1.807, 0.639], [-1.278, 4.517, 1.916], [-3.832, 4.517, 1.916], [-1.278, 0.903, 1.916], [-2.555, 3.613, 1.916], [-5.11, 3.613, 1.916], [0.0, 3.613, 1.916], [-2.555, 2.71, 3.194], [-2.555, 6.323, 3.194], [0.0, 2.71, 3.194], [-1.278, 5.42, 3.194], [1.278, 1.807, 3.194], [-1.278, 1.807, 3.194], [0.0, 0.005, 4.464], [-1.282, 4.52, 4.467], [-3.833, 4.521, 4.473], [-0.003, 3.62, 4.464], [-1.278, 0.906, 4.472], [-2.557, 3.614, 4.472], [-2.556, 6.327, 5.746], [1.278, 1.808, 5.747], [-1.28, 5.414, 5.746], [-1.284, 1.81, 5.748], [-0.002, 2.71, 5.746], [-2.56, 2.708, 5.754], [0.003, 0.01, 6.996], [-0.01, 3.631, 6.999], [-1.281, 4.52, 7.01], [-3.838, 4.529, 7.031], [-1.278, 0.912, 7.031], [-2.557, 3.618, 7.039], [-2.549, 6.298, 8.306], [-1.284, 1.85, 8.332], [1.271, 1.818, 8.338], [-1.261, 5.42, 8.339], [0.001, 2.711, 8.331], [-2.557, 2.708, 8.342], [0.009, 0.162, 9.287], [-0.02, 3.827, 9.359], [-1.258, 4.505, 9.539], [-2.534, 3.708, 9.611], [-3.878, 4.504, 9.595], [1.308, 4.434, 9.613], [0.051, 1.176, 11.831], [-2.544, 2.899, 11.906], [1.29, 2.993, 14.013], [-1.289, 4.769, 14.025], [0.006, 1.184, 16.26], [-2.565, 2.968, 16.21], [-1.286, 4.776, 18.397], [1.289, 2.998, 18.545]]}}], "notes_on_the_results": {"notes": ["the search could add or remove atoms at the chemical potentials given, as if from a reservoir, and the interface energy includes what that gained; had the two crystals been their only source, with pure elements left over, the same cells would give 3.50 J/m², or less if those elements reacted in turn"]}, "run_times": ["structure search with the learned potential PET-MAD (106 atoms): 475 s on 16 vCPUs (Intel Xeon).", "r²SCAN relaxation in our DFT code (106 atoms): 182 s on 16 vCPUs (Intel Xeon).", "r²SCAN single point in our DFT code (106 atoms): 171 s on 16 vCPUs (Intel Xeon)."]}